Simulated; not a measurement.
{"formula": "Pb2MnInBr8", "space_group": "P2/m", "property": "relaxed structure and formation energy", "method": {"name": "r²SCAN+U+rVV10 (U = 1.7 eV on Mn)", "program": "dft", "known_error": "On oxides and halides with a U in our tests, it missed measured formation enthalpies by 0.03 eV per atom and volumes by 2% on average. Its competing phases and elements may have used any of our builds. Put on one zero, their energies agreed within 0.13 meV per atom in nine of ten, but about one magnetic run in fifty ended in another state."}, "notes": ["A learned potential took the relaxation's first steps, and DFT finished it. No distortion of lower symmetry was looked for, except any that an order of spins or orbitals brings, so the crystal may be unstable against one.", "The values with spin–orbit coupling rest on a further run, with no atom moved and the spins started along c. All the others leave it out. In our tests on four compounds of Pb, formation energies lay 0.12 eV per atom below measured enthalpies on average without the coupling, and 0.03 below with it.", "The hull is built from a list of measured and predicted phases of these elements, in the same method. Most of those were relaxed by a learned potential and then loosely by DFT, which in a few left the potential's cell as it was.", "The energies of the metals with a U, and of O₂, F₂ and Cl₂, each have a shift that is fitted to measured formation enthalpies.", "A label such as Br1 counts that element's sites, in the structure's order.", "Our list of phases has no other structure of this formula, so none was compared.", "r²SCAN+U+rVV10 can choose the wrong magnetic order, or give one to a crystal that really has none."], "caution": "Some of these results are doubtful; see the notes after them.", "values": {"formation_energy_eV_per_atom": -0.979, "energy_above_hull_meV_per_atom": 96, "band_gap_eV": 0.0, "states_at_fermi_level_per_eV_per_atom": 0.15, "unenhanced_sommerfeld_coefficient_mJ_per_K2_per_mol_of_atoms": 0.36, "density_g_per_cm3": 5.24, "volume_Å3_per_atom": 32.3, "magnetic_order": "antiferromagnetic", "kind_of_order_is_decided_in_this_method": true, "net_moment_μB_per_formula_unit": 0.0, "formation_energy_with_spin_orbit_eV_per_atom": -0.931, "band_gap_with_spin_orbit_eV": 0.0, "states_at_fermi_level_with_spin_orbit_per_eV_per_atom": 0.17, "dimensions_of_bonding": 3, "is_polar": false, "nearest_neighbours_Å": {"Mn–Br": 2.7, "In–Br": 2.85, "Pb–Br": 2.99}, "neighbours": {"Pb": "6 Br (2 at 2.99, 2 at 3.01 and 2 at 3.03 Å) [PbBr₆ octahedron, angles 87 to 95°]", "Mn": "6 Br at 2.70 Å [MnBr₆ octahedron, angles 86 to 94°]", "In": "6 Br (2 at 2.85 and 4 at 2.89 Å) [InBr₆ octahedron, angles 79 to 101°]", "Br1": "1 Mn at 2.70 Å and 2 Pb at 3.01 Å", "Br2": "1 In at 2.85 Å and 2 Pb at 2.99 Å", "Br3": "1 Mn at 2.70 Å, 1 In at 2.89 Å and 1 Pb at 3.03 Å"}, "lowest_mixture_of_other_formulas": [{"formula": "Pb2InBr5", "space_group": "P2_1/c", "share_of_atoms": 0.333, "formation_energy_eV_per_atom": -0.985, "structure_is_by_analogy": true}, {"formula": "MnBr2", "space_group": "P-3m1", "share_of_atoms": 0.25, "formation_energy_eV_per_atom": -1.259, "structure_is_from": "the Materials Project"}, {"formula": "PbBr2", "space_group": "Pnma", "share_of_atoms": 0.25, "formation_energy_eV_per_atom": -1.055, "structure_is_from": "the Materials Project"}, {"formula": "InBr3", "space_group": "C2/m", "share_of_atoms": 0.167, "formation_energy_eV_per_atom": -1.007, "structure_is_from": "the Materials Project"}], "energy_above_that_mixture_meV_per_atom": 96}, "structure": {"cell": {"a": 6.583, "b": 8.405, "c": 7.005, "beta": 90.5}, "sites": [["Pb", "2i", 0, 0.2421, 0], ["Mn", "1g", 0.5, 0, 0.5], ["In", "1h", 0.5, 0.5, 0.5], ["Br", "2m", 0.279, 0, 0.8234], ["Br", "2n", 0.2596, 0.5, 0.8363], ["Br", "4o", 0.2632, 0.2349, 0.3572]], "relaxed_in": "r²SCAN+U+rVV10 (U = 1.7 eV on Mn)", "before_relaxation": {"source": "a calculated one from the Alexandria database", "space_group": "P2/m", "cell": {"a": 6.714, "b": 8.609, "c": 7.086, "beta": 90.62}, "sites": [["Pb", "2i", 0, 0.2408, 0], ["Mn", "1g", 0.5, 0, 0.5], ["In", "1h", 0.5, 0.5, 0.5], ["Br", "2m", 0.2647, 0, 0.8133], ["Br", "2n", 0.2446, 0.5, 0.829], ["Br", "4o", 0.2787, 0.2303, 0.3493]]}}, "notes_on_the_results": {"notes": ["The states at the Fermi level are averaged over about 0.1 eV. Its bands overlap so little that this average may be what gives it most of them, so they and the Sommerfeld coefficient are only rough.", "Through its 6 Br, Pb shares edges with 2 Pb, and corners with 4 Mn and 4 In. Through its 6 Br, Mn shares edges with 2 In, and corners with 8 Pb. Through its 6 Br, In shares edges with 2 Mn, and corners with 8 Pb.", "The formation energy is relative to fcc Pb, Mn's fitted energy, fcc In and solid Br₂.", "Occupations of the d shells' natural orbitals, out of 1 for each spin, with U = 1.7 eV on Mn: Mn, majority 1.00 × 3, 0.99 × 2 and minority 0.10, 0.09, 0.03, 0.02 × 2.", "The electrons with a U may settle in several states, and this is the lowest that a search found in this cell.", "It has no gap, as the valence and conduction bands overlap, by at least 0.14 eV.", "With spin–orbit coupling it has no gap, as the valence and conduction bands overlap by at least 0.17 eV. Without it there is none, as they overlap by at least 0.14 eV. The two overlaps come from different k-points, so a change in them needn't all be the coupling's.", "The crystal comes out as a metal with its U, which suits insulators: a U favours moments, and an order of charges or orbitals that would open a gap can be missed."]}, "run_times": {"relaxation_and_ground_state": ["The learned potential PET-OMat, first guess at the structure, which DFT may not use (12 atoms): 10 s on 4 vCPUs (Intel Xeon).", "r²SCAN+U+rVV10 single point, 2 runs (12 atoms, 24 k-points, spin-polarised): 26 to 31 s each on 4 vCPUs (Intel Xeon).", "r²SCAN+U+rVV10 single point, 18 runs (spin-polarised): from 7 s (24 atoms, 8 k-points, light settings) to 87 s (24 atoms, 24 k-points, light settings) on 16 vCPUs, summing to 7.5 min.", "r²SCAN+U+rVV10 search for the lowest filling of the orbitals, 2 runs (spin-polarised, light settings): 35 s (12 atoms, 8 k-points) and 89 s (24 atoms, 6 k-points) on 4 vCPUs (Intel Xeon).", "r²SCAN+U+rVV10 relaxation (12 atoms, 96 k-points, spin-polarised, 6 steps): 51 s on 16 vCPUs (Intel Xeon).", "r²SCAN+U+rVV10 single point with band energies, 3 runs (24 atoms, 120 k-points, spin-polarised): from 63 s (bands at 20 k-points) to 2.8 min (bands at 52 k-points) on 16 vCPUs (Intel Xeon), summing to 6.3 min.", "r²SCAN+U+rVV10 single point with density of states (24 atoms, 30 k-points, 240-point k-mesh for the density of states, spin-polarised): 67 s on 16 vCPUs (Intel Xeon).", "r²SCAN+U+rVV10+SOC single point with density of states (24 atoms, 30 k-points, 240-point k-mesh for the density of states): 4.6 min on 16 vCPUs (Intel Xeon).", "r²SCAN+U+rVV10+SOC single point with band energies (24 atoms, 30 k-points, bands at 14 k-points): 92 s on 16 vCPUs (Intel Xeon).", "Together these used 6.0 vCPU-hours."]}}